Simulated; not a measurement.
{"material": "Ge/Si₀.₄₆₈₇₅Ge₀.₅₃₁₂₅ on Ge(001)", "family": "junctions of silicon, germanium and tin", "design": {"substrate": "Ge", "face": "001", "first": "Ge", "second": "Si0.46875Ge0.53125"}, "junction": "Ge/Si₀.₄₆₈₇₅Ge₀.₅₃₁₂₅ on Ge(001)", "substrate": "Ge", "face": "001", "method": "VASP. Each layer is strained to the substrate's lattice and relaxed in r²SCAN+rVV10. Its band edges are HSE06's, plus the shift that spin–orbit coupling gives the valence edge in r²SCAN. A superlattice of the two, relaxed in r²SCAN, lines them up. An alloy's conduction edge is the centre of its lowest unfolded valley. Its valence edge comes from the centre of its cell's three top levels, split again by the standard three-band formula, with its parents' calculated splitting under this strain and the cell's own strength of spin–orbit coupling.", "check_against_measurements": {"summary": "Against 19 measured junctions on (001), the barrier for holes missed by 0.10 eV on average, which passed narrowly. Most were measured by only one laboratory each, 17 have pure silicon as one side, and only three differ in tin, by up to 10%. The four barriers for electrons all join silicon to alloys with at most 35% germanium, so those in germanium-rich or tin alloys are unchecked, as are junctions of germanium with its tin alloys, the (110) face and the gaps.", "properties": {"barrier for holes": {"bar": "met", "least_change_taken_as_resolved": "0.2 eV"}, "barrier for electrons": {"bar": "missed, with only four measured junctions against the six needed, though those were 0.05 eV off on average", "least_change_taken_as_resolved": "0.2 eV"}}}, "limits": "The atoms are at rest and the interfaces abrupt. Each layer is taken as coherent and uniform, whether or not it could be grown so. This method's gaps are mostly too small, by up to about 0.3 eV in cubic III–V compounds, 0.5 in cubic II–VI ones and 0.9 in ZnO, so it can close a narrow gap that is really open. Against the centre of the top levels in cells of 256 atoms, in r²SCAN without spin–orbit coupling, an alloy's valence edge was mostly within 0.04 eV, but up to 0.12 too low in alloys of very unlike anions, whose highest, partly localised level lay up to 0.18 above it. The small cell also mixes the valleys, so the conduction edge can lie 0.3 eV above the cell's lowest level, and is then uncertain by about 0.1.", "definition": "A barrier is the step in energy that a carrier meets in passing from the first layer into the second, as the mean of the superlattice's two interfaces. For electrons it is the second layer's conduction edge less the first's, and for holes the first layer's valence edge less the second's.", "barriers_eV": {"HSE06": {"electrons": -0.305, "holes": 0.196}, "HSE06 with spin–orbit coupling": {"electrons": -0.305, "holes": 0.27}}, "alignment_as_calculated": "of type II, with electrons in the second layer and holes in the first, whose edges lie 0.41 eV apart", "first_layer": {"material": "Ge", "cell": "four atoms", "unstrained_a_by_Vegards_law_A": 5.65, "mean_strain_in_plane_percent": 0.0, "strain_along_growth_axis_percent": 0.0, "mean_tensile_stress_in_plane_GPa": -0.0, "mean_bond_lengths_A": {"Ge–Ge": 2.447}, "band_gap_eV": {"HSE06": 0.812, "HSE06 with spin–orbit coupling": 0.716}, "HSE06_valleys_above_conduction_edge_eV": {"L": [-0.0, -0.0, 0.0, 0.0], "Γ": [0.09], "Δ": [0.24, 0.24, 0.24], "X": [0.44, 0.44, 0.44]}, "r2SCAN_splitting_of_top_two_valence_bands_eV": 0.0, "structure_before_relaxing": {"cell_A": [[3.995, 0.0, 0.0], [0.0, 3.995, 0.0], [0.0, 0.0, 5.65]], "symbols": ["Ge", "Ge", "Ge", "Ge"], "positions_A": [[0.0, 0.0, 0.706], [1.998, 0.0, 2.119], [1.998, 1.998, 3.531], [0.0, 1.998, 4.944]]}, "structure_after_relaxing": {"cell_A": [[3.995, 0.0, 0.0], [0.0, 3.995, 0.0], [0.0, 0.0, 5.65]], "symbols": ["Ge", "Ge", "Ge", "Ge"], "positions_A": [[0.0, 0.0, 0.706], [1.998, 0.0, 2.119], [1.998, 1.998, 3.531], [0.0, 1.998, 4.944]]}}, "second_layer": {"material": "Si0.46875Ge0.53125", "cell": "one special quasirandom structure of 32 atoms", "unstrained_a_by_Vegards_law_A": 5.548, "mean_strain_in_plane_percent": 1.84, "strain_along_growth_axis_percent": -1.61, "mean_tensile_stress_in_plane_GPa": 3.1, "mean_bond_lengths_A": {"Ge–Ge": 2.459, "Si–Ge": 2.415, "Si–Si": 2.379}, "band_gap_eV": {"HSE06": 0.703, "HSE06 with spin–orbit coupling": 0.681}, "HSE06_valleys_above_conduction_edge_eV": {"Δ": [0.35, 0.35, 0.0], "X": [0.46, 0.46, 0.15], "L": [0.44, 0.45, 0.45, 0.46], "Γ": [1.3]}, "splitting_of_top_two_valence_bands_from_its_parents_under_this_strain_eV": 0.201, "small_cells_own_highest_level_above_the_valence_edge_eV": -0.004, "structure_before_relaxing": {"cell_A": [[7.99, 0.0, 0.0], [0.0, 7.99, 0.0], [0.0, 0.0, 10.908]], "symbols": ["Ge", "Ge", "Ge", "Ge", "Si", "Si", "Si", "Ge", "Ge", "Si", "Ge", "Ge", "Si", "Ge", "Ge", "Ge", "Ge", "Si", "Si", "Si", "Si", "Ge", "Si", "Si", "Ge", "Ge", "Ge", "Si", "Si", "Si", "Ge", "Si"], "positions_A": [[0.0, 0.0, 0.682], [1.998, 0.0, 2.045], [1.998, 1.998, 3.409], [0.0, 1.998, 4.772], [0.0, 0.0, 6.136], [1.998, 0.0, 7.499], [1.998, 1.998, 8.862], [0.0, 1.998, 10.226], [0.0, 3.995, 0.682], [1.998, 3.995, 2.045], [1.998, 5.993, 3.409], [0.0, 5.993, 4.772], [0.0, 3.995, 6.136], [1.998, 3.995, 7.499], [1.998, 5.993, 8.862], [0.0, 5.993, 10.226], [3.995, 0.0, 0.682], [5.993, 0.0, 2.045], [5.993, 1.998, 3.409], [3.995, 1.998, 4.772], [3.995, 0.0, 6.136], [5.993, 0.0, 7.499], [5.993, 1.998, 8.862], [3.995, 1.998, 10.226], [3.995, 3.995, 0.682], [5.993, 3.995, 2.045], [5.993, 5.993, 3.409], [3.995, 5.993, 4.772], [3.995, 3.995, 6.136], [5.993, 3.995, 7.499], [5.993, 5.993, 8.862], [3.995, 5.993, 10.226]]}, "structure_after_relaxing": {"cell_A": [[7.99, 0.0, 0.0], [0.0, 7.99, 0.0], [0.0, 0.0, 10.917]], "symbols": ["Ge", "Ge", "Ge", "Ge", "Si", "Si", "Si", "Ge", "Ge", "Si", "Ge", "Ge", "Si", "Ge", "Ge", "Ge", "Ge", "Si", "Si", "Si", "Si", "Ge", "Si", "Si", "Ge", "Ge", "Ge", "Si", "Si", "Si", "Ge", "Si"], "positions_A": [[-0.035, 0.014, 0.707], [2.014, 0.004, 2.053], [2.029, 2.028, 3.434], [-0.028, 1.997, 4.797], [0.025, 0.012, 6.174], [2.013, 0.031, 7.478], [2.028, 1.969, 8.846], [0.0, 1.998, 10.179], [0.027, 3.982, 0.706], [2.014, 3.99, 2.053], [2.029, 5.961, 3.435], [-0.001, 5.992, 4.835], [-0.032, 3.982, 6.174], [2.014, 3.964, 7.478], [2.029, 6.024, 8.848], [-0.004, 5.993, 10.233], [4.03, 0.012, 0.647], [5.975, 0.03, 2.073], [5.961, 1.968, 3.433], [4.021, 1.997, 4.795], [3.971, 0.011, 6.119], [5.978, 0.027, 7.485], [5.962, 2.026, 8.847], [3.995, 1.998, 10.18], [3.967, 3.984, 0.647], [5.975, 3.965, 2.074], [5.962, 6.024, 3.435], [3.996, 5.992, 4.828], [4.029, 3.983, 6.119], [5.978, 3.968, 7.485], [5.961, 5.962, 8.849], [3.999, 5.993, 10.229]]}}, "superlattice_before_relaxing": {"cell_A": [[7.99, 0.0, 0.0], [0.0, 7.99, 0.0], [0.0, 0.0, 33.326]], "symbols": ["Ge", "Ge", "Ge", "Ge", "Ge", "Ge", "Ge", "Ge", "Ge", "Ge", "Ge", "Ge", "Ge", "Ge", "Ge", "Ge", "Ge", "Ge", "Ge", "Ge", "Ge", "Ge", "Ge", "Ge", "Ge", "Ge", "Ge", "Ge", "Ge", "Ge", "Ge", "Ge", "Ge", "Ge", "Ge", "Ge", "Ge", "Ge", "Ge", "Ge", "Ge", "Ge", "Ge", "Ge", "Ge", "Ge", "Ge", "Ge", "Ge", "Ge", "Ge", "Ge", "Si", "Si", "Si", "Ge", "Ge", "Si", "Ge", "Ge", "Si", "Ge", "Ge", "Ge", "Ge", "Si", "Si", "Si", "Si", "Ge", "Si", "Si", "Ge", "Ge", "Ge", "Si", "Si", "Si", "Ge", "Si", "Ge", "Ge", "Ge", "Ge", "Ge", "Si", "Ge", "Ge", "Ge", "Si", "Si", "Si", "Ge", "Ge", "Ge", "Si"], "positions_A": [[7.99, 7.99, 0.706], [1.998, 7.99, 2.119], [1.998, 1.998, 3.531], [7.99, 1.998, 4.944], [7.99, 7.99, 6.356], [1.998, 7.99, 7.769], [1.998, 1.998, 9.181], [7.99, 1.998, 10.594], [7.99, 7.99, 12.006], [1.998, 7.99, 13.419], [1.998, 1.998, 14.831], [7.99, 1.998, 16.244], [7.99, 3.995, 0.706], [1.998, 3.995, 2.119], [1.998, 5.993, 3.531], [7.99, 5.993, 4.944], [7.99, 3.995, 6.356], [1.998, 3.995, 7.769], [1.998, 5.993, 9.181], [7.99, 5.993, 10.594], [7.99, 3.995, 12.006], [1.998, 3.995, 13.419], [1.998, 5.993, 14.831], [7.99, 5.993, 16.244], [3.995, 7.99, 0.706], [5.993, 7.99, 2.119], [5.993, 1.998, 3.531], [3.995, 1.998, 4.944], [3.995, 7.99, 6.356], [5.993, 7.99, 7.769], [5.993, 1.998, 9.181], [3.995, 1.998, 10.594], [3.995, 7.99, 12.006], [5.993, 7.99, 13.419], [5.993, 1.998, 14.831], [3.995, 1.998, 16.244], [3.995, 3.995, 0.706], [5.993, 3.995, 2.119], [5.993, 5.993, 3.531], [3.995, 5.993, 4.944], [3.995, 3.995, 6.356], [5.993, 3.995, 7.769], [5.993, 5.993, 9.181], [3.995, 5.993, 10.594], [3.995, 3.995, 12.006], [5.993, 3.995, 13.419], [5.993, 5.993, 14.831], [3.995, 5.993, 16.244], [7.956, 0.014, 17.657], [2.014, 0.004, 19.003], [2.029, 2.028, 20.384], [7.963, 1.997, 21.747], [0.025, 0.012, 23.124], [2.013, 0.031, 24.428], [2.028, 1.969, 25.796], [0.0, 1.998, 27.129], [0.027, 3.982, 17.656], [2.014, 3.99, 19.003], [2.029, 5.961, 20.385], [7.99, 5.992, 21.785], [7.958, 3.982, 23.124], [2.014, 3.964, 24.428], [2.029, 6.024, 25.798], [7.987, 5.993, 27.183], [4.03, 0.012, 17.597], [5.975, 0.03, 19.023], [5.961, 1.968, 20.383], [4.021, 1.997, 21.745], [3.971, 0.011, 23.069], [5.978, 0.027, 24.435], [5.962, 2.026, 25.797], [3.995, 1.998, 27.13], [3.967, 3.984, 17.597], [5.975, 3.965, 19.024], [5.962, 6.024, 20.385], [3.996, 5.992, 21.778], [4.029, 3.983, 23.069], [5.978, 3.968, 24.435], [5.961, 5.962, 25.799], [3.999, 5.993, 27.179], [7.956, 0.014, 28.574], [2.014, 0.004, 29.92], [2.029, 2.028, 31.301], [7.963, 1.997, 32.665], [0.027, 3.982, 28.574], [2.014, 3.99, 29.92], [2.029, 5.961, 31.303], [7.99, 5.992, 32.702], [4.03, 0.012, 28.514], [5.975, 0.03, 29.941], [5.961, 1.968, 31.3], [4.021, 1.997, 32.663], [3.967, 3.984, 28.514], [5.975, 3.965, 29.942], [5.962, 6.024, 31.303], [3.996, 5.992, 32.696]]}, "superlattice_after_relaxing": {"cell_A": [[7.99, 0.0, 0.0], [0.0, 7.99, 0.0], [0.0, 0.0, 33.326]], "symbols": ["Ge", "Ge", "Ge", "Ge", "Ge", "Ge", "Ge", "Ge", "Ge", "Ge", "Ge", "Ge", "Ge", "Ge", "Ge", "Ge", "Ge", "Ge", "Ge", "Ge", "Ge", "Ge", "Ge", "Ge", "Ge", "Ge", "Ge", "Ge", "Ge", "Ge", "Ge", "Ge", "Ge", "Ge", "Ge", "Ge", "Ge", "Ge", "Ge", "Ge", "Ge", "Ge", "Ge", "Ge", "Ge", "Ge", "Ge", "Ge", "Ge", "Ge", "Ge", "Ge", "Si", "Si", "Si", "Ge", "Ge", "Si", "Ge", "Ge", "Si", "Ge", "Ge", "Ge", "Ge", "Si", "Si", "Si", "Si", "Ge", "Si", "Si", "Ge", "Ge", "Ge", "Si", "Si", "Si", "Ge", "Si", "Ge", "Ge", "Ge", "Ge", "Ge", "Si", "Ge", "Ge", "Ge", "Si", "Si", "Si", "Ge", "Ge", "Ge", "Si"], "positions_A": [[7.992, 7.994, 0.732], [2.007, 7.995, 2.128], [2.002, 1.999, 3.539], [7.991, 1.997, 4.946], [7.992, 7.99, 6.357], [1.997, 7.99, 7.77], [1.998, 1.997, 9.181], [7.991, 1.998, 10.591], [7.989, 7.99, 12.001], [1.996, 7.989, 13.41], [1.993, 1.992, 14.82], [7.99, 1.998, 16.239], [7.98, 3.99, 0.732], [2.007, 3.989, 2.119], [2.002, 5.991, 3.53], [7.992, 5.993, 4.943], [7.991, 3.995, 6.357], [1.997, 3.995, 7.77], [1.998, 5.993, 9.181], [7.991, 5.993, 10.591], [7.992, 3.996, 12.001], [1.996, 3.998, 13.419], [1.993, 5.999, 14.831], [7.984, 5.993, 16.248], [3.994, 7.992, 0.693], [5.984, 7.99, 2.128], [5.989, 1.996, 3.54], [3.995, 1.997, 4.953], [3.994, 7.99, 6.361], [5.994, 7.99, 7.769], [5.993, 1.998, 9.181], [3.995, 1.998, 10.592], [3.996, 7.99, 12.004], [5.995, 7.99, 13.416], [5.997, 2.004, 14.819], [3.995, 1.998, 16.223], [4.006, 3.992, 0.693], [5.984, 3.995, 2.137], [5.989, 5.994, 3.54], [3.994, 5.993, 4.95], [3.995, 3.995, 6.361], [5.994, 3.996, 7.769], [5.993, 5.992, 9.181], [3.995, 5.993, 10.592], [3.993, 3.996, 12.004], [5.995, 3.996, 13.407], [5.998, 5.987, 14.821], [4.001, 5.993, 16.231], [7.959, 0.005, 17.661], [2.005, -0.001, 19.026], [2.025, 2.03, 20.395], [7.963, 1.996, 21.761], [0.025, 0.013, 23.133], [2.013, 0.032, 24.43], [2.028, 1.969, 25.792], [0.0, 1.998, 27.122], [0.021, 3.992, 17.661], [2.004, 3.996, 19.019], [2.025, 5.96, 20.407], [7.99, 5.992, 21.802], [7.958, 3.981, 23.132], [2.014, 3.964, 24.43], [2.028, 6.025, 25.795], [7.986, 5.993, 27.178], [4.026, 0.005, 17.64], [5.984, 0.025, 19.041], [5.965, 1.967, 20.396], [4.021, 1.997, 21.751], [3.97, 0.012, 23.074], [5.977, 0.027, 24.436], [5.963, 2.027, 25.793], [3.995, 1.998, 27.119], [3.973, 3.992, 17.64], [5.984, 3.971, 19.049], [5.965, 6.025, 20.408], [3.996, 5.992, 21.79], [4.03, 3.983, 23.074], [5.977, 3.967, 24.436], [5.962, 5.961, 25.796], [3.999, 5.993, 27.171], [7.953, 0.016, 28.565], [2.016, 0.006, 29.901], [2.035, 2.023, 31.289], [7.963, 1.996, 32.637], [0.028, 3.98, 28.565], [2.016, 3.988, 29.91], [2.035, 5.966, 31.279], [7.99, 5.992, 32.656], [4.031, 0.014, 28.501], [5.972, 0.033, 29.931], [5.955, 1.974, 31.289], [4.021, 1.997, 32.655], [3.965, 3.983, 28.5], [5.972, 3.963, 29.923], [5.955, 6.019, 31.279], [3.996, 5.992, 32.67]]}, "run_times": ["r²SCAN+rVV10 relaxation of a strained layer in VASP, 2 runs (4 to 32 atoms): 76 to 1,231 s each on 16 vCPUs (AMD EPYC, Intel Xeon).", "r²SCAN and HSE06 levels of a strained layer in VASP, 2 runs (4 to 32 atoms): 237 to 1,448 s each on 16 vCPUs (AMD EPYC, Intel Xeon).", "r²SCAN levels of a strained layer, without and with spin–orbit coupling, in VASP, 2 runs (4 to 32 atoms): 44 to 549 s each on 16 vCPUs (AMD EPYC, Intel Xeon).", "r²SCAN relaxation of the superlattice in VASP (96 atoms): 781 s on 60 vCPUs (AMD EPYC)."]}